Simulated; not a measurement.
{"formula": "WPd14Cu", "space_group": "P4/mmm", "property": "relaxed structure and formation energy", "method": {"name": "r²SCAN", "program": "dft", "known_error": "On alloys and other crystals with few anions or none in our tests, it missed measured formation enthalpies by 0.05 eV per atom and volumes by 1.5% on average. Its competing phases and elements may have used any of our builds. Put on one zero, their energies agreed within 0.13 meV per atom in nine of ten, but about one magnetic run in fifty ended in another state."}, "notes": ["A learned potential took the relaxation's first steps, and DFT finished it. No distortion of lower symmetry was looked for, except any that an order of spins or orbitals brings, so the crystal may be unstable against one.", "The values with spin–orbit coupling rest on a further run, with no atom moved. All the others leave it out.", "The hull is built from a list of measured and predicted phases of these elements, in the same method. Most of those were relaxed by a learned potential and then loosely by DFT, which in a few left the potential's cell as it was.", "In our tests the cohesive energies of 22 transition metals missed by 0.4 eV per atom on average, and a compound carries its elements' errors in proportion.", "The states at the Fermi level are averaged over about 0.1 eV.", "A label such as Pd1 counts that element's sites, in the structure's order.", "The formation energy is relative to bcc W, fcc Pd (ferromagnetic in r²SCAN, unlike the real metal; the moments lower that metal by about 10 meV per Pd atom) and fcc Cu.", "Our list of phases has no other structure of this formula, so none was compared."], "structure": {"cell": {"a": 5.543, "c": 7.671}, "sites": [["W", "1a", 0, 0, 0], ["Pd", "1b", 0, 0, 0.5], ["Pd", "1d", 0.5, 0.5, 0.5], ["Pd", "2e", 0, 0.5, 0.5], ["Pd", "2f", 0, 0.5, 0], ["Pd", "8r", 0.2482, 0.2482, 0.2404], ["Cu", "1c", 0.5, 0.5, 0]], "relaxed_in": "r²SCAN", "before_relaxation": {"source": "a calculated one from the Alexandria database", "space_group": "P4/mmm", "cell": {"a": 5.617, "c": 7.732}, "sites": [["W", "1a", 0, 0, 0], ["Pd", "1b", 0, 0, 0.5], ["Pd", "1d", 0.5, 0.5, 0.5], ["Pd", "2e", 0, 0.5, 0.5], ["Pd", "2f", 0, 0.5, 0], ["Pd", "8r", 0.2479, 0.2479, 0.2407], ["Cu", "1c", 0.5, 0.5, 0]]}}, "values": {"formation_energy_eV_per_atom": -0.059, "energy_above_hull_meV_per_atom": 17, "cohesive_energy_eV_per_atom": 4.39, "band_gap_eV": 0.0, "states_at_fermi_level_per_eV_per_atom": 0.84, "unenhanced_sommerfeld_coefficient_mJ_per_K2_per_mol_of_atoms": 1.97, "density_g_per_cm3": 12.24, "volume_Å3_per_atom": 14.73, "magnetic_order": "none", "formation_energy_with_spin_orbit_eV_per_atom": -0.057, "band_gap_with_spin_orbit_eV": 0.0, "states_at_fermi_level_with_spin_orbit_per_eV_per_atom": 0.84, "dimensions_of_bonding": 3, "is_polar": false, "nearest_neighbours_Å": {"W–Pd": 2.68, "Pd–Pd": 2.69, "Pd–Cu": 2.7}, "neighbours": {"W": "12 Pd (8 at 2.68 and 4 at 2.77 Å) [cuboctahedron]", "Pd1, Pd2 and Pd3": "12 Pd at 2.77 to 2.80 Å [cuboctahedron]", "Pd4": "8 Pd at 2.69 Å, 2 W at 2.77 Å and 2 Cu at 2.77 Å [cuboctahedron]", "Pd5": "1 W at 2.68 Å, 10 Pd at 2.69 to 2.80 Å and 1 Cu at 2.70 Å [cuboctahedron]", "Cu": "12 Pd (8 at 2.70 and 4 at 2.77 Å) [cuboctahedron]"}, "shortest_distances_of_other_pairs_Å": {"W–Cu": 3.92}, "lowest_mixture_of_other_formulas": [{"formula": "WPd8", "space_group": "I4/mmm", "share_of_atoms": 0.562, "formation_energy_eV_per_atom": -0.107, "structure_is_from": "Alexandria"}, {"formula": "Pd", "share_of_atoms": 0.312}, {"formula": "PdCu", "space_group": "Pm-3m", "share_of_atoms": 0.125, "formation_energy_eV_per_atom": -0.124, "structure_is_from": "the Materials Project"}], "energy_above_that_mixture_meV_per_atom": 17}, "notes_on_the_results": {"notes": ["No lower state came from starting with parallel or opposed spins."]}, "run_times": {"relaxation_and_ground_state": ["The learned potential PET-MAD, first guess at the structure, which DFT may not use (16 atoms): 11 s on 4 vCPUs (AMD EPYC).", "r²SCAN single point, 17 runs (16 atoms): from 23 s (36 k-points, spin-polarised) to 97 s (150 k-points, spin-polarised, light settings) on 4 vCPUs (Intel Xeon), summing to 12 min.", "r²SCAN single point, 4 runs (16 atoms): from 24 s (150 k-points, spin-polarised, light settings) to 51 s (864 k-points) on 16 vCPUs (Intel Xeon), summing to 2.2 min.", "r²SCAN relaxation (16 atoms, 150 k-points, 5 steps): 15 s on 16 vCPUs (Intel Xeon).", "r²SCAN single point with band energies (16 atoms, 245 k-points, bands at 100 k-points): 32 s on 16 vCPUs (Intel Xeon).", "r²SCAN single point with density of states (16 atoms, 72 k-points, 576-point k-mesh for the density of states): 8 s on 16 vCPUs (AMD EPYC).", "r²SCAN+SOC single point with density of states (16 atoms, 72 k-points, 576-point k-mesh for the density of states): 47 s on 16 vCPUs (Intel Xeon).", "Together these used 1.8 vCPU-hours."]}}